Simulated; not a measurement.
{"formula": "BaVN2", "space_group": "Cmce", "property": "surface energy and band edges", "of": {"face": "(0 2 1)", "termination": "VN2, with BaV at 1.02 Å beneath it as cut"}, "method": {"name": "r²SCAN on a slab, with HSE06 for the band edges that are marked so", "program": "dft", "known_error": "In our tests on ten faces, ionisation energies were on average 0.4 eV off in HSE06 and 0.8 in r²SCAN, and up to 1.1 and 1.7 too low (MgO), and seven faces' affinities 0.3 and 0.4 eV off on average, and up to 0.9 and 1.2; the surface energy is untested."}, "notes": ["The band edges given are the crystal's own.", "The surface stress is rough: in our test on one face of a metal, it went from 0.8 to 1.9 N/m with the mesh and the thickness.", "The cut parts a slightly buckled plane of atoms, and a face that ends in the whole plane can have very different values.", "The cut breaks 24.9 Ba–N (2.93 to 3.24 Å), 3.6 V–N (1.86 Å) and 1.8 V–V (2.55 Å) bonds per nm², for the two new faces together.", "The slab is bare and stoichiometric. A learned potential (PET-OMat) chose its cut and starting positions, from which r²SCAN relaxed it, with its middle held. A reconstruction may have been missed."], "caution": "Some of these results are doubtful; see the notes after them.", "values": {"surface_energy_J_per_m2": 1.09, "ionisation_energy_eV": 2.95, "electron_affinity_eV": 2.63, "ionisation_energy_hse06_eV": 3.09, "electron_affinity_hse06_eV": 1.9, "work_function_eV": 2.89, "gap_at_face_eV": 0.0, "tensile_surface_stress_averaged_over_directions_N_per_m": -0.4, "outer_atoms_move_out_from_slab_middle_A": {"V": -0.2, "N": -0.49}}, "structure": {"cell": {"a": 5.785, "b": 11.855, "c": 7.709}, "sites": [["Ba", "8f", 0, 0.1692, 0.0701], ["V", "8f", 0, 0.0549, 0.642], ["N", "8e", 0.25, 0.3838, 0.25], ["N", "8f", 0, 0.1032, 0.412]], "relaxed_in": "r²SCAN", "starting_structure": "a calculated one from the Materials Project", "slab": {"atoms": 80, "thickness_A": 23.5, "surface_cell": {"a": 5.79, "b": 10.15, "gamma": 73.4}}}, "ground_state": {"method": "r²SCAN", "program": "dft", "energy_above_hull_meV_per_atom": 25, "magnetic_order": "none"}, "notes_on_the_results": {"notes": ["Those differ slightly, which adds to the error of any difference between the runs, and can by itself fail a check.", "The face has states of its own at the Fermi level. Moments or a larger reconstruction could open a gap and lower the energy.", "HSE06 was run on a mesh that is coarse for a slab with no gap, so its band edges are less sure.", "HSE06 changes the step in potential across the face by 0.4 eV, far more than usual, so its band edges are less sure.", "Another cut of this face gives 1.03 J/m².", "The remaining notes are on the crystal's structure and ground state.", "In r²SCAN, a gap as narrow as this crystal's is often half the real one, or less."]}, "run_times": {"this_property": ["The learned potential PET-OMat, first guess at the structure, which DFT may not use (16 atoms): 8 s on 4 vCPUs (AMD EPYC).", "The learned potential PET-OMat, screening and relaxations of candidate slabs, 3 runs (at most 128 atoms): from 4.2 min (1 face) to 12 min (14 faces) on 16 vCPUs (AMD EPYC), summing to 22 min.", "r²SCAN relaxation in a fixed cell, 12 runs (cell with vacuum): from 35 s (48 atoms, 16 k-points, 6 steps) to 7.2 min (96 atoms, 21 k-points, 6 steps) on 16 vCPUs (Intel Xeon), summing to 25 min.", "r²SCAN single point, 2 runs (80 k-points, cell with vacuum): 1.8 min (32 atoms) and 2.4 min (48 atoms) on 16 vCPUs (Intel Xeon).", "r²SCAN single point (32 atoms, 12 k-points, cell with vacuum): 85 s on 4 vCPUs (Intel Xeon).", "r²SCAN single point, 12 runs: from 22 s (48 atoms, 8 k-points, cell with vacuum) to 13 min (80 atoms, 60 k-points, cell with vacuum) on 16 vCPUs, summing to 34 min.", "HSE06 single point with band energies (16 atoms, 90 k-points, bands at 3 k-points): 38 s on 16 vCPUs (Intel Xeon).", "r²SCAN single point with band energies (16 atoms, 90 k-points, bands at 1 k-point): 17 s on 4 vCPUs (Intel Xeon).", "HSE06 single point (32 atoms, 12 k-points, cell with vacuum): 13 min on 16 vCPUs (Intel Xeon).", "HSE06 single point, 3 runs (8 k-points, cell with vacuum): from 2.9 min (48 atoms) to 17 min (64 atoms) on 16 vCPUs (Intel Xeon), summing to 25 min.", "Together these used 33 vCPU-hours.", "These runs were for 4 cuts of its faces together."]}}